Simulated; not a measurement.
{"formula": "V12FeGe3", "space_group": "Pmmm", "property": "orbital make-up of the electronic states", "method": {"name": "r²SCAN, with Löwdin's projections of the states", "program": "our DFT code", "known_error": "In our tests on 61 crystals, our DFT code and VASP agreed within 0.05 eV on a centre and 1 point on a share nine times in ten, but another choice of orbitals often changes a share by 10 to 60% of itself, and typically moves a centre by 0.1 eV, or by 0.3 for an early metal's d and 0.7 for a metal's p."}, "notes": ["Our DFT code projects the states on free atoms' orbitals, made orthogonal by Löwdin's method, and our own script averages over energy, so counts and shares are approximate.", "A shell's centre is the mean energy of the middle 80% of its filled states, over all its element's atoms, and its marks are the means around their 10% and 90% points. Its count includes its share of the bonds, so a formally empty shell has one too.", "Energies are from the Fermi level, and states are counted down to −12 eV, or −17 for V 3d, Ge 4s and Ge 4p. A shell may have gaps between its marks, so its centre is a mean and needn't be a level. Weight in a distant band can pull a mark far out, and the centre too.", "Densities of states are of both spins, and are converged to about 5%, except beside narrow peaks and in dips. Those at the Fermi level are averaged over about 0.1 eV, so beside a steep edge they take in its tail.", "The rest of the states lies in shells that aren't named, such as most elements' outer s, or in no orbital, as between the atoms. Most metals' empty p shells aren't projected on, so their neighbours' counts and shares take in part of that weight.", "The remaining notes are on the crystal's structure and ground state.", "r²SCAN puts the magnetic metals Cr, Fe and Co too low in energy beside many of their compounds, so one that has been made can seem unstable, most of all where that element is among its competing phases.", "r²SCAN can give a metal moments that are too large, or that the real one lacks, and can choose the wrong order."], "values": {"filled_shells": {"V 3d": {"electrons_per_atom": 4.0, "centre_eV": -1.65, "lower_mark_eV": -3.8, "upper_mark_eV": -0.3}, "Fe 3d": {"electrons_per_atom": 6.8, "centre_eV": -2.4, "lower_mark_eV": -3.5, "upper_mark_eV": -0.9}, "Ge 4s": {"electrons_per_atom": 1.3, "centre_eV": -9.76, "lower_mark_eV": -10.4, "upper_mark_eV": -6.9}, "Ge 4p": {"electrons_per_atom": 3.3, "centre_eV": -3.76, "lower_mark_eV": -5.4, "upper_mark_eV": -1.7}}, "states_at_the_fermi_level_per_eV_per_atom": 0.99, "mean_states_per_eV_per_atom_in_ranges_from_the_fermi_level": {"−1.5 to 0 eV": 1.16, "−0.3 to 0 eV": 1.05, "0 to 0.3 eV": 0.88, "0 to 1.5 eV": 0.79}, "shares_at_the_fermi_level_percent": {"V 3d": 84, "Fe 3d": 4, "Ge 4p": 3, "the rest": 9}, "states_at_the_fermi_level_per_eV_per_atom_of_its_element": {"V 3d": 1.11, "Fe 3d": 0.64, "Ge 4s": 0.016, "Ge 4p": 0.14}}, "structure": {"cell": {"a": 4.707, "b": 4.708, "c": 9.436}, "sites": [["V", "2m", 0, 0.2555, 0], ["V", "2n", 0, 0.2462, 0.5], ["V", "2s", 0.5, 0, 0.1165], ["V", "2s", 0.5, 0, 0.3699], ["V", "4x", 0.2551, 0.5, 0.2454], ["Fe", "1f", 0.5, 0.5, 0], ["Ge", "1h", 0.5, 0.5, 0.5], ["Ge", "2q", 0, 0, 0.2503]], "relaxed_in": "r²SCAN", "starting_structure": "a calculated one from the Alexandria database"}, "ground_state": {"method": "r²SCAN", "program": "our DFT code", "energy_above_hull_meV_per_atom": 7, "magnetic_order": "ferrimagnetic"}, "notes_on_the_results": {"notes": ["Within 1.5 eV of the Fermi level the density of states, per eV and atom and averaged over about 0.1 eV, is highest (1.29) at −1.10 eV. It stays above half of that from −2.48 to +0.62 eV, which reaches beyond those 1.5 eV. Within 1.5 eV of the Fermi level it is lowest (0.64) at +0.65 eV."]}, "run_times": {"this_property": ["Our DFT code, r²SCAN single point with density of states (16 atoms, 256 k-points, 1,372-point k-mesh for the density of states, spin-polarised): 2.6 min on 16 vCPUs (AMD EPYC)."]}}